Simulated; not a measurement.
{"formula": "HgZnS2", "space_group": "Pmn2_1", "property": "self-trapping of a carrier as a small polaron", "of": {"carrier": "electron"}, "method": {"name": "r²SCAN supercell at one k-point, searched from several distortions in PBEsol, with the carrier's self-interaction avoided by taking its energy from an orbital of the distorted, neutral cell and its forces from a run with a twentieth of it", "program": "VASP 6.6.1, with our DFT code for the permittivities", "known_error": "In 34 cases in oxides and halides, of which only three were free holes, it agreed with measurement on whether a carrier traps itself."}, "notes": ["A starting distortion around a single atom was calculated for Hg, and for no other element.", "The values leave out spin–orbit coupling."], "caution": "The crystal's structure or ground state is in some doubt; see the notes after the results.", "values": {"trapping_energy_eV": 0.0}, "structure": {"cell": {"a": 3.957, "b": 7.012, "c": 6.495}, "sites": [["Hg", "2a", 0, 0.1002, 0], ["Zn", "2a", 0, 0.4212, 0.4962], ["S", "2a", 0, 0.1066, 0.6062], ["S", "2a", 0, 0.4409, 0.1331]], "relaxed_in": "r²SCAN", "starting_structure": "a calculated one from the Alexandria database"}, "ground_state": {"method": "r²SCAN", "program": "our DFT code", "energy_above_hull_meV_per_atom": 39, "magnetic_order": "none"}, "notes_on_the_results": {"notes": ["The supercell has 48 atoms, and its images lie 9.6 Å apart. In that cell, at one mean-value k-point, away from Γ, VASP relaxed two starting distortions with PBEsol, in which none bound the electron, and then the likeliest of them with r²SCAN. In r²SCAN, at that k-point, the undistorted cell's lowest empty orbital is 54% on S, 37% on Hg and 8% on Zn, counting only what lies within spheres about the atoms, which would miss much of it if it is s-like.", "No self-trapped electron was found. From the likeliest starting structure it spread too far to count as localised in both functionals, even when the forces that it exerts on the atoms were artificially increased. So the trapping energy is given as 0. A large polaron, wider than the cell, isn't ruled out.", "The remaining notes are on the crystal's structure and ground state.", "Another structure of this formula, one built by analogy in space group P-4m2, lies 5 meV per atom below the crystal.", "Without spin–orbit coupling, a narrow gap in r²SCAN of a compound of Sb, Te, Hg or Tl can be too wide as well as too narrow."]}, "run_times": {"this_property": ["Our DFT code, r²SCAN single point (8 atoms, 54 k-points): 9 s on 4 vCPUs (Intel Xeon).", "Our DFT code, r²SCAN DFPT Γ-point phonons, permittivity and Born charges with their ground state (8 atoms, 128 k-points, further k-points of its own for the field's response): 47 s on 16 vCPUs (Intel Xeon).", "pydefect, finite-size charge corrections: 2 s on 4 vCPUs (Intel Xeon)."]}}